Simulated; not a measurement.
{"series": "A free film of a compound in the phase monoclinic (P2₁/c) with (-111) faces, 6 layers of cations thick, at its crystal's own lattice, bare, doped with 1 × (2 Lu for the host's cation and 1 O vacancy) in the cell", "what_changes": "the compound", "about": "These values are gathered from the members' own records, and the series may have further members that aren't given here. A pair of members is compared in the methods that have both. The methods disagree on it if two put it in opposite orders, each by more than any stated margin, and it's otherwise too close to tell if one is within that margin. Signs are counted likewise. A percentage is null where the mean size is within the margin. Agreement between methods doesn't show that they're right.", "quantities": [{"quantity": "the segregation energy from the middle to the top layer, in eV for each atom of the first-named dopant", "methods_and_checks": ["Single points, in VASP unless another code is named, on r²SCAN+rVV10 structures that the learned potential PET-MAD searched, at 0 K with static nuclei. One-shot HSE06 is HSE06's energy and levels on r²SCAN+rVV10's orbitals, without self-consistency. Each member is in the lowest form that was found to keep its phase and its dopants' depth, and their sites in those needn't be alike. r²SCAN+rVV10's segregation energies, against 4 estimated from annealed surfaces (Y in ZrO2 and Al2O3, Ca in MgO and Mg in Al2O3): 143% off on average (our mark is 50%), and 3 are too large in size; 4 of 4 have the right sign. This missed our marks. Their trends across dopants, and the solution energies, are unchecked. A search with twice the effort, from another seed, found a lower form, by over 0.05 eV a cell, in 3 of 35 of the dopants' depths that keep their phase. The largest gain was 1.05 eV a cell, or 70% of their mean solution energy."], "members": [{"member": "HfO2", "note": "Its record lists doubts. With the dopants in the second layer, the O vacancy has ended at or partly at the top face, so the values there include its own segregation.", "r²SCAN+rVV10": -0.997, "r²SCAN": -0.918, "PBEsol": -0.86, "LDA": -0.943, "one-shot HSE06": -0.875}, {"member": "ZrO2", "note": "Its record lists doubts. With the dopants in the second layer, the O vacancy has ended at or partly at the top face, so the values there include its own segregation.", "r²SCAN+rVV10": -0.799, "r²SCAN": -0.741, "PBEsol": -0.718, "LDA": -0.785, "one-shot HSE06": -0.735}, {"member": "Hf0.5Zr0.5O2", "note": "Its record lists doubts. With the dopants in the second layer, the O vacancy has ended at or partly at the top face, so the values there include its own segregation.", "r²SCAN+rVV10": -0.9, "r²SCAN": -0.83, "PBEsol": -0.791, "LDA": -0.863, "one-shot HSE06": -0.802}], "agreement": {"margin": 0.03, "all methods": {"on_each_member's_sign": {"agree": 3, "disagree": 0}, "on_each_pair's_order": {"agree": 3, "disagree": 0}}, "r²SCAN against r²SCAN+rVV10": {"on_each_member's_sign": {"agree": 3, "disagree": 0}, "on_each_pair's_order": {"agree": 3, "disagree": 0}, "mean_difference": 0.069, "mean_absolute_difference_as_percent_of_the_mean_size": 7.7, "mean_absolute_difference_in_changes_between_members_as_percent_of_their_mean_size": 10.6}, "PBEsol against r²SCAN+rVV10": {"on_each_member's_sign": {"agree": 3, "disagree": 0}, "on_each_pair's_order": {"agree": 3, "disagree": 0}, "mean_difference": 0.109, "mean_absolute_difference_as_percent_of_the_mean_size": 12.1, "mean_absolute_difference_in_changes_between_members_as_percent_of_their_mean_size": 28.3}, "LDA against r²SCAN+rVV10": {"on_each_member's_sign": {"agree": 3, "disagree": 0}, "on_each_pair's_order": {"agree": 3, "disagree": 0}, "mean_difference": 0.035, "mean_absolute_difference_as_percent_of_the_mean_size": 3.9, "mean_absolute_difference_in_changes_between_members_as_percent_of_their_mean_size": 20.2}, "one-shot HSE06 against r²SCAN+rVV10": {"on_each_member's_sign": {"agree": 3, "disagree": 0}, "on_each_pair's_order": {"agree": 3, "disagree": 0}, "mean_difference": 0.0947, "mean_absolute_difference_as_percent_of_the_mean_size": 10.5, "mean_absolute_difference_in_changes_between_members_as_percent_of_their_mean_size": 29.3}}}, {"quantity": "the segregation energy from the middle to the second layer, in eV for each atom of the first-named dopant", "methods_and_checks": ["Single points, in VASP unless another code is named, on r²SCAN+rVV10 structures that the learned potential PET-MAD searched, at 0 K with static nuclei. One-shot HSE06 is HSE06's energy and levels on r²SCAN+rVV10's orbitals, without self-consistency. Each member is in the lowest form that was found to keep its phase and its dopants' depth, and their sites in those needn't be alike. r²SCAN+rVV10's segregation energies, against 4 estimated from annealed surfaces (Y in ZrO2 and Al2O3, Ca in MgO and Mg in Al2O3): 143% off on average (our mark is 50%), and 3 are too large in size; 4 of 4 have the right sign. This missed our marks. Their trends across dopants, and the solution energies, are unchecked. A search with twice the effort, from another seed, found a lower form, by over 0.05 eV a cell, in 3 of 35 of the dopants' depths that keep their phase. The largest gain was 1.05 eV a cell, or 70% of their mean solution energy."], "members": [{"member": "HfO2", "note": "Its record lists doubts. With the dopants in the second layer, the O vacancy has ended at or partly at the top face, so the values there include its own segregation.", "r²SCAN+rVV10": -0.568, "r²SCAN": -0.493, "PBEsol": -0.483, "LDA": -0.606, "one-shot HSE06": -0.464}, {"member": "ZrO2", "note": "Its record lists doubts. With the dopants in the second layer, the O vacancy has ended at or partly at the top face, so the values there include its own segregation.", "r²SCAN+rVV10": -0.569, "r²SCAN": -0.501, "PBEsol": -0.509, "LDA": -0.626, "one-shot HSE06": -0.49}, {"member": "Hf0.5Zr0.5O2", "note": "Its record lists doubts. With the dopants in the second layer, the O vacancy has ended at or partly at the top face, so the values there include its own segregation.", "r²SCAN+rVV10": -0.564, "r²SCAN": -0.495, "PBEsol": -0.498, "LDA": -0.615, "one-shot HSE06": -0.478}], "agreement": {"margin": 0.03, "all methods": {"on_each_member's_sign": {"agree": 3, "disagree": 0}, "on_each_pair's_order": {"agree": 0, "disagree": 0, "too_close_to_tell": 3}}, "r²SCAN against r²SCAN+rVV10": {"on_each_member's_sign": {"agree": 3, "disagree": 0}, "on_each_pair's_order": {"agree": 0, "disagree": 0, "too_close_to_tell": 3}, "mean_difference": 0.0707, "mean_absolute_difference_as_percent_of_the_mean_size": 12.5, "mean_absolute_difference_in_changes_between_members_as_percent_of_their_mean_size": null}, "PBEsol against r²SCAN+rVV10": {"on_each_member's_sign": {"agree": 3, "disagree": 0}, "on_each_pair's_order": {"agree": 0, "disagree": 0, "too_close_to_tell": 3}, "mean_difference": 0.0703, "mean_absolute_difference_as_percent_of_the_mean_size": 12.4, "mean_absolute_difference_in_changes_between_members_as_percent_of_their_mean_size": null}, "LDA against r²SCAN+rVV10": {"on_each_member's_sign": {"agree": 3, "disagree": 0}, "on_each_pair's_order": {"agree": 0, "disagree": 0, "too_close_to_tell": 3}, "mean_difference": -0.0487, "mean_absolute_difference_as_percent_of_the_mean_size": 8.6, "mean_absolute_difference_in_changes_between_members_as_percent_of_their_mean_size": null}, "one-shot HSE06 against r²SCAN+rVV10": {"on_each_member's_sign": {"agree": 3, "disagree": 0}, "on_each_pair's_order": {"agree": 0, "disagree": 0, "too_close_to_tell": 3}, "mean_difference": 0.0897, "mean_absolute_difference_as_percent_of_the_mean_size": 15.8, "mean_absolute_difference_in_changes_between_members_as_percent_of_their_mean_size": null}}}, {"quantity": "the segregation energy from the second to the top layer, in eV for each atom of the first-named dopant", "methods_and_checks": ["Single points, in VASP unless another code is named, on r²SCAN+rVV10 structures that the learned potential PET-MAD searched, at 0 K with static nuclei. One-shot HSE06 is HSE06's energy and levels on r²SCAN+rVV10's orbitals, without self-consistency. Each member is in the lowest form that was found to keep its phase and its dopants' depth, and their sites in those needn't be alike. r²SCAN+rVV10's segregation energies, against 4 estimated from annealed surfaces (Y in ZrO2 and Al2O3, Ca in MgO and Mg in Al2O3): 143% off on average (our mark is 50%), and 3 are too large in size; 4 of 4 have the right sign. This missed our marks. Their trends across dopants, and the solution energies, are unchecked. A search with twice the effort, from another seed, found a lower form, by over 0.05 eV a cell, in 3 of 35 of the dopants' depths that keep their phase. The largest gain was 1.05 eV a cell, or 70% of their mean solution energy."], "members": [{"member": "HfO2", "note": "Its record lists doubts. With the dopants in the second layer, the O vacancy has ended at or partly at the top face, so the values there include its own segregation.", "r²SCAN+rVV10": -0.429, "r²SCAN": -0.426, "PBEsol": -0.377, "LDA": -0.336, "one-shot HSE06": -0.411}, {"member": "ZrO2", "note": "Its record lists doubts. With the dopants in the second layer, the O vacancy has ended at or partly at the top face, so the values there include its own segregation.", "r²SCAN+rVV10": -0.23, "r²SCAN": -0.239, "PBEsol": -0.208, "LDA": -0.159, "one-shot HSE06": -0.245}, {"member": "Hf0.5Zr0.5O2", "note": "Its record lists doubts. With the dopants in the second layer, the O vacancy has ended at or partly at the top face, so the values there include its own segregation.", "r²SCAN+rVV10": -0.336, "r²SCAN": -0.334, "PBEsol": -0.293, "LDA": -0.248, "one-shot HSE06": -0.325}], "agreement": {"margin": 0.03, "all methods": {"on_each_member's_sign": {"agree": 3, "disagree": 0}, "on_each_pair's_order": {"agree": 3, "disagree": 0}}, "r²SCAN against r²SCAN+rVV10": {"on_each_member's_sign": {"agree": 3, "disagree": 0}, "on_each_pair's_order": {"agree": 3, "disagree": 0}, "mean_difference": -0.00133, "mean_absolute_difference_as_percent_of_the_mean_size": 1.4, "mean_absolute_difference_in_changes_between_members_as_percent_of_their_mean_size": 6.0}, "PBEsol against r²SCAN+rVV10": {"on_each_member's_sign": {"agree": 3, "disagree": 0}, "on_each_pair's_order": {"agree": 3, "disagree": 0}, "mean_difference": 0.039, "mean_absolute_difference_as_percent_of_the_mean_size": 11.8, "mean_absolute_difference_in_changes_between_members_as_percent_of_their_mean_size": 15.1}, "LDA against r²SCAN+rVV10": {"on_each_member's_sign": {"agree": 3, "disagree": 0}, "on_each_pair's_order": {"agree": 3, "disagree": 0}, "mean_difference": 0.084, "mean_absolute_difference_as_percent_of_the_mean_size": 25.3, "mean_absolute_difference_in_changes_between_members_as_percent_of_their_mean_size": 11.1}, "one-shot HSE06 against r²SCAN+rVV10": {"on_each_member's_sign": {"agree": 3, "disagree": 0}, "on_each_pair's_order": {"agree": 3, "disagree": 0}, "mean_difference": 0.00467, "mean_absolute_difference_as_percent_of_the_mean_size": 4.4, "mean_absolute_difference_in_changes_between_members_as_percent_of_their_mean_size": 16.6}}}, {"quantity": "the solution energy in the middle, against the dopants' and the host's own compounds, in eV for each atom of the first-named dopant", "methods_and_checks": ["Single points, in VASP unless another code is named, on r²SCAN+rVV10 structures that the learned potential PET-MAD searched, at 0 K with static nuclei. One-shot HSE06 is HSE06's energy and levels on r²SCAN+rVV10's orbitals, without self-consistency. Each member is in the lowest form that was found to keep its phase and its dopants' depth, and their sites in those needn't be alike. r²SCAN+rVV10's segregation energies, against 4 estimated from annealed surfaces (Y in ZrO2 and Al2O3, Ca in MgO and Mg in Al2O3): 143% off on average (our mark is 50%), and 3 are too large in size; 4 of 4 have the right sign. This missed our marks. Their trends across dopants, and the solution energies, are unchecked. A search with twice the effort, from another seed, found a lower form, by over 0.05 eV a cell, in 3 of 35 of the dopants' depths that keep their phase. The largest gain was 1.05 eV a cell, or 70% of their mean solution energy."], "members": [{"member": "HfO2", "note": "Its record lists doubts. With the dopants in the second layer, the O vacancy has ended at or partly at the top face, so the values there include its own segregation.", "r²SCAN+rVV10": 0.8, "r²SCAN": 0.748, "PBEsol": 0.701, "LDA": 0.748, "one-shot HSE06": 0.689}, {"member": "ZrO2", "note": "Its record lists doubts. With the dopants in the second layer, the O vacancy has ended at or partly at the top face, so the values there include its own segregation.", "r²SCAN+rVV10": 0.737, "r²SCAN": 0.695, "PBEsol": 0.653, "LDA": 0.699, "one-shot HSE06": 0.645}, {"member": "Hf0.5Zr0.5O2", "note": "Its record lists doubts. With the dopants in the second layer, the O vacancy has ended at or partly at the top face, so the values there include its own segregation.", "r²SCAN+rVV10": 0.752, "r²SCAN": 0.709, "PBEsol": 0.664, "LDA": 0.706, "one-shot HSE06": 0.658}], "agreement": {"margin": 0.03, "all methods": {"on_each_member's_sign": {"agree": 3, "disagree": 0}, "on_each_pair's_order": {"agree": 2, "disagree": 0, "too_close_to_tell": 1}}, "r²SCAN against r²SCAN+rVV10": {"on_each_member's_sign": {"agree": 3, "disagree": 0}, "on_each_pair's_order": {"agree": 2, "disagree": 0, "too_close_to_tell": 1}, "mean_difference": -0.0457, "mean_absolute_difference_as_percent_of_the_mean_size": 6.0, "mean_absolute_difference_in_changes_between_members_as_percent_of_their_mean_size": 15.9}, "PBEsol against r²SCAN+rVV10": {"on_each_member's_sign": {"agree": 3, "disagree": 0}, "on_each_pair's_order": {"agree": 2, "disagree": 0, "too_close_to_tell": 1}, "mean_difference": -0.0903, "mean_absolute_difference_as_percent_of_the_mean_size": 11.8, "mean_absolute_difference_in_changes_between_members_as_percent_of_their_mean_size": 23.8}, "LDA against r²SCAN+rVV10": {"on_each_member's_sign": {"agree": 3, "disagree": 0}, "on_each_pair's_order": {"agree": 2, "disagree": 0, "too_close_to_tell": 1}, "mean_difference": -0.0453, "mean_absolute_difference_as_percent_of_the_mean_size": 5.9, "mean_absolute_difference_in_changes_between_members_as_percent_of_their_mean_size": 22.2}, "one-shot HSE06 against r²SCAN+rVV10": {"on_each_member's_sign": {"agree": 3, "disagree": 0}, "on_each_pair's_order": {"agree": 2, "disagree": 0, "too_close_to_tell": 1}, "mean_difference": -0.099, "mean_absolute_difference_as_percent_of_the_mean_size": 13.0, "mean_absolute_difference_in_changes_between_members_as_percent_of_their_mean_size": 30.2}}}, {"quantity": "the solution energy in the top layer, against the dopants' and the host's own compounds, in eV for each atom of the first-named dopant", "methods_and_checks": ["Single points, in VASP unless another code is named, on r²SCAN+rVV10 structures that the learned potential PET-MAD searched, at 0 K with static nuclei. One-shot HSE06 is HSE06's energy and levels on r²SCAN+rVV10's orbitals, without self-consistency. Each member is in the lowest form that was found to keep its phase and its dopants' depth, and their sites in those needn't be alike. r²SCAN+rVV10's segregation energies, against 4 estimated from annealed surfaces (Y in ZrO2 and Al2O3, Ca in MgO and Mg in Al2O3): 143% off on average (our mark is 50%), and 3 are too large in size; 4 of 4 have the right sign. This missed our marks. Their trends across dopants, and the solution energies, are unchecked. A search with twice the effort, from another seed, found a lower form, by over 0.05 eV a cell, in 3 of 35 of the dopants' depths that keep their phase. The largest gain was 1.05 eV a cell, or 70% of their mean solution energy."], "members": [{"member": "HfO2", "note": "Its record lists doubts. With the dopants in the second layer, the O vacancy has ended at or partly at the top face, so the values there include its own segregation.", "r²SCAN+rVV10": -0.197, "r²SCAN": -0.171, "PBEsol": -0.159, "LDA": -0.194, "one-shot HSE06": -0.186}, {"member": "ZrO2", "note": "Its record lists doubts. With the dopants in the second layer, the O vacancy has ended at or partly at the top face, so the values there include its own segregation.", "r²SCAN+rVV10": -0.062, "r²SCAN": -0.045, "PBEsol": -0.064, "LDA": -0.086, "one-shot HSE06": -0.091}, {"member": "Hf0.5Zr0.5O2", "note": "Its record lists doubts. With the dopants in the second layer, the O vacancy has ended at or partly at the top face, so the values there include its own segregation.", "r²SCAN+rVV10": -0.148, "r²SCAN": -0.121, "PBEsol": -0.127, "LDA": -0.157, "one-shot HSE06": -0.144}], "agreement": {"margin": 0.03, "all methods": {"on_each_member's_sign": {"agree": 3, "disagree": 0}, "on_each_pair's_order": {"agree": 3, "disagree": 0}}, "r²SCAN against r²SCAN+rVV10": {"on_each_member's_sign": {"agree": 3, "disagree": 0}, "on_each_pair's_order": {"agree": 3, "disagree": 0}, "mean_difference": 0.0233, "mean_absolute_difference_as_percent_of_the_mean_size": 17.2, "mean_absolute_difference_in_changes_between_members_as_percent_of_their_mean_size": 7.4}, "PBEsol against r²SCAN+rVV10": {"on_each_member's_sign": {"agree": 3, "disagree": 0}, "on_each_pair's_order": {"agree": 3, "disagree": 0}, "mean_difference": 0.019, "mean_absolute_difference_as_percent_of_the_mean_size": 15.0, "mean_absolute_difference_in_changes_between_members_as_percent_of_their_mean_size": 29.6}, "LDA against r²SCAN+rVV10": {"on_each_member's_sign": {"agree": 3, "disagree": 0}, "on_each_pair's_order": {"agree": 3, "disagree": 0}, "mean_difference": -0.01, "mean_absolute_difference_as_percent_of_the_mean_size": 8.8, "mean_absolute_difference_in_changes_between_members_as_percent_of_their_mean_size": 20.0}, "one-shot HSE06 against r²SCAN+rVV10": {"on_each_member's_sign": {"agree": 3, "disagree": 0}, "on_each_pair's_order": {"agree": 3, "disagree": 0}, "mean_difference": -0.00467, "mean_absolute_difference_as_percent_of_the_mean_size": 10.8, "mean_absolute_difference_in_changes_between_members_as_percent_of_their_mean_size": 29.6}}}, {"quantity": "the change in the top's vacuum level over the bottom's, with the dopants in the top layer, in eV", "methods_and_checks": ["Single points, in VASP unless another code is named, on r²SCAN+rVV10 structures that the learned potential PET-MAD searched, at 0 K with static nuclei. One-shot HSE06 is HSE06's energy and levels on r²SCAN+rVV10's orbitals, without self-consistency. Each member is in the lowest form that was found to keep its phase and its dopants' depth, and their sites in those needn't be alike. It hasn't been checked against measurements. A search with twice the effort, from another seed, found a lower form, by over 0.05 eV a cell, in 3 of 35 of the dopants' depths that keep their phase. The largest gain was 1.05 eV a cell, or 70% of their mean solution energy. A doped film often has several nearly tied forms, and which is lowest can change the vacuum's step by 1 eV, or as much as its whole size."], "members": [{"member": "HfO2", "note": "Its record lists doubts. With the dopants in the second layer, the O vacancy has ended at or partly at the top face, so the values there include its own segregation.", "r²SCAN+rVV10": -0.89, "r²SCAN": -0.89, "PBEsol": -0.87, "LDA": -0.86}, {"member": "ZrO2", "note": "Its record lists doubts. With the dopants in the second layer, the O vacancy has ended at or partly at the top face, so the values there include its own segregation.", "r²SCAN+rVV10": -0.78, "r²SCAN": -0.79, "PBEsol": -0.77, "LDA": -0.76}, {"member": "Hf0.5Zr0.5O2", "note": "Its record lists doubts. With the dopants in the second layer, the O vacancy has ended at or partly at the top face, so the values there include its own segregation.", "r²SCAN+rVV10": -0.87, "r²SCAN": -0.88, "PBEsol": -0.85, "LDA": -0.85}], "agreement": {"margin": 0.05, "all methods": {"on_each_member's_sign": {"agree": 3, "disagree": 0}, "on_each_pair's_order": {"agree": 2, "disagree": 0, "too_close_to_tell": 1}}, "r²SCAN against r²SCAN+rVV10": {"on_each_member's_sign": {"agree": 3, "disagree": 0}, "on_each_pair's_order": {"agree": 2, "disagree": 0, "too_close_to_tell": 1}, "mean_difference": -0.00667, "mean_absolute_difference_as_percent_of_the_mean_size": 0.8, "mean_absolute_difference_in_changes_between_members_as_percent_of_their_mean_size": 9.1}, "PBEsol against r²SCAN+rVV10": {"on_each_member's_sign": {"agree": 3, "disagree": 0}, "on_each_pair's_order": {"agree": 2, "disagree": 0, "too_close_to_tell": 1}, "mean_difference": 0.0167, "mean_absolute_difference_as_percent_of_the_mean_size": 2.0, "mean_absolute_difference_in_changes_between_members_as_percent_of_their_mean_size": 9.1}, "LDA against r²SCAN+rVV10": {"on_each_member's_sign": {"agree": 3, "disagree": 0}, "on_each_pair's_order": {"agree": 2, "disagree": 0, "too_close_to_tell": 1}, "mean_difference": 0.0233, "mean_absolute_difference_as_percent_of_the_mean_size": 2.8, "mean_absolute_difference_in_changes_between_members_as_percent_of_their_mean_size": 9.1}}}]}